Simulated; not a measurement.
{"series": "H on the dangling bonds in a stack of Si₃N₄ on the polar faces of GaN", "what_changes": "the site", "about": "These values are gathered from the members' own records, and the series may have further members that aren't given here. A pair of members is compared in the methods that have both. The methods disagree on it if two put it in opposite orders, each by more than any stated margin, and it's otherwise too close to tell if one is within that margin. Signs are counted likewise. A percentage is null where the mean size is within the margin. Agreement between methods doesn't show that they're right.", "quantities": [{"quantity": "the binding energy against the free atoms or radicals, in eV, with the Fermi level at mid-gap in GaN", "methods_and_checks": ["Plane-wave PAW DFT, with waves that fade out about a cutoff of 510 eV and end at 561, the one k-point (¼, ¼, ¼) and 0.01 eV of Gaussian smearing. The meta-GGA r²SCAN and the screened hybrid HSE06 each relaxed all the atoms, at a fixed lattice. The learned potential PET-MAD proposed the forms. Each defect is in its lowest held charge, and a group such as OH is whole unless a note says otherwise. A layer's band edges are calculated apart, in the same functional on a k-mesh, and lined up by the potential at its inner atoms. They are the bulk material's, and lack a thin layer's confinement, though a monolayer's are those of the lone sheet. A crystal's have r²SCAN's shift from spin–orbit coupling, which nothing else has, and a glass's lie in the tails of its bands. Against 10 measured activation energies of H₂'s reaction with dangling bonds and of the H's loss, with zero-point terms, HSE06 was 0.35 eV off on average (16% of their size). That missed our marks, but beat predicting no change between like cases. The others' mean misses were: HISS 0.36 eV (17%), r²SCAN 0.39 eV (18%). At the Si and Ge of a channel, its barriers counted from H₂ in the gas were on average 0.33 eV too low (21%), and its energies to free an H atom 0.48 eV too high (18%). Some of the measured barriers count from H₂ dissolved in the oxide, which could move that first error by 0.1 eV (6%) either way. Those are all in Si, SiGe, SiC or SiO₂, and no other material's, passivant's or step's energy was checked. r²SCAN's anharmonic X–H stretches were on average 2.6% from 12 measured ones, some of them on free surfaces. That failed our check, as it did no better between like cases than predicting no change. Against 10 measured levels of dangling bonds at Si and SiC under SiO₂, HSE06 was 0.58 eV off on average (28% of the gap). That failed our check, as it did no better between like cases than predicting no change. On Si its +1/0 levels were on average 0.31 eV too low (28%), and its 0/−1 levels 0.13 eV too high (12%). On SiC those of a C adatom over a second-layer C, which may not be the measured centre, were 2.01 eV too high (62%). On the hollow site, which was tried afterwards, its +1/0 level was 0.43 eV too low (13%), and its 0/−1 level 0.92 eV too high (28%). Against 46 measured levels of main-group defects in bulk crystals, placed in the middle of such stacks' channels, HSE06 gave a value for 43, and was 0.13 eV off on average (7% of the gap). That missed our marks, but beat predicting no change between like cases. Against 24 measured levels of transition metals placed likewise, HSE06 was 0.18 eV off on average (13% of the gap). That passed our check. Against 9 measured levels in insulators, which are less surely assigned, HSE06 gave a value for 7, and was 0.54 eV off on average (8% of the insulator's calculated gap), mostly too low. That missed our marks, but beat predicting no change between like cases. Against 36 measured valence offsets at insulators, HSE06 was 0.73 eV off on average (36% of their size), mostly too low. That missed our marks, but beat predicting no change between like cases. HSE06's isotropic hyperfine couplings were a median of 22% from 9 measured ones. That missed our marks, but beat predicting no change between like cases. For Si₃N₄ on the polar faces of GaN, the HSE06 barrier for holes from amorphous Si₃N₄ into GaN, at its (0001) face, is 0.10 eV (23%) over the median of 4 laboratories' measurements, which span 1.6 eV. For Si₃N₄ on the polar faces of GaN, the HSE06 barrier for holes from GaN into amorphous Si₃N₄, at its (000-1) face, is 0.51 eV (11% of the latter layer's calculated gap) under the median of 2 laboratories' measurements. At the nitride's K centre (a dangling bond on Si with three N behind it), HSE06 had the neutral's spin on that Si, as measured, at 6 of 6 sites, and the measured negative U at 2 of 6 sites (with no value at 1). The mean of its two levels was 1.22 eV too low (27% of the gap). This is no independent check. "], "members": [{"member": "a dangling bond on Ga, backed by three N, at H159, 0.6 Å into the GaN from interface 1, the Ga face, (0001), of GaN under Si₃N₄", "note": "At mid-gap HSE06 has the charge +1 when bare, and 0 with the passivant. In HSE06's charge −1 the passivant has left the defect's own atoms, and bonds to Si194. In HSE06's charge −2 the passivant has left the defect's own atoms, and bonds to Si194. At the valence edge the capped site is only metastable, as HSE06 puts it 2.95 eV over the bare defect and a separate proton. The energies given are the capped site's, and no form with the H as a proton beside the bare defect is counted. With the passivant: In HSE06's charge −1 and −2 every held start rebonded, so that the defect left the site at which it was made, or spread into the glass. A level to a charge that stayed includes that rearrangement, which needn't be undone when the carrier returns. With the passivant: In HSE06's charge −1 and −2 one of the stack's own H atoms has left its bond (N185–H186), which makes another defect. Its energy and levels include that reaction.", "HSE06": 2.37, "HISS": 2.49, "r²SCAN": 2.67}, {"member": "a dangling bond on Ga, backed by three N, at H160, 0.6 Å into the GaN from interface 1, the Ga face, (0001), of GaN under Si₃N₄", "note": "At mid-gap HSE06 has the charge +1 when bare, and 0 with the passivant. At the valence edge the capped site is only metastable, as HSE06 puts it 2.88 eV over the bare defect and a separate proton. The energies given are the capped site's, and no form with the H as a proton beside the bare defect is counted. Bare: In HSE06's charge −1 every held start rebonded, so that the defect left the site at which it was made, or spread into the glass. A level to a charge that stayed includes that rearrangement, which needn't be undone when the carrier returns.", "HSE06": 2.44, "HISS": 2.48, "r²SCAN": 2.75}, {"member": "a dangling bond on N, backed by three Ga, at H161, 1.0 Å into the GaN from interface 2, the N face, (000-1), of GaN under Si₃N₄", "note": "At mid-gap HSE06 has the charge −1 when bare, and 0 with the passivant. At the valence edge the capped site is only metastable, as HSE06 puts it 1.34 eV over the bare defect and a separate proton. The energies given are the capped site's, and no form with the H as a proton beside the bare defect is counted. Bare: In HSE06's charge +1 and −1 every held start rebonded, so that the defect left the site at which it was made, or spread into the glass. A level to a charge that stayed includes that rearrangement, which needn't be undone when the carrier returns. Bare: In r²SCAN charge 0 lies 0.51 eV lower, by its relaxation alone, once the defect has moved to a site nearby, which isn't counted here. Bare: In HSE06's charge +1 the defect's rebonding has left Si222 short of a bond, about 4 Å away and 3.0 Å into the amorphous Si₃N₄ from interface 2, the N face, (000-1), of GaN under Si₃N₄. A carrier on such an atom counts as staying at the defect, but the place given and the model of the images don't follow it there. Bare: In HSE06's charge +1 the stack's own anions have bonded to each other (N173–N237), which takes two holes. A level that makes such a bond may be the stack's own, and the search reaches it beside only some defects.", "HSE06": 3.51, "HISS": 3.64, "r²SCAN": 3.36}, {"member": "a dangling bond on N, backed by three Ga, at H162, 1.0 Å into the GaN from interface 2, the N face, (000-1), of GaN under Si₃N₄", "note": "At mid-gap HSE06 has the charge −1 when bare, and 0 with the passivant.", "HSE06": 4.57, "HISS": 4.62, "r²SCAN": 4.42}, {"member": "a dangling bond on N, backed by three Ga, at H163, 1.1 Å into the GaN from interface 2, the N face, (000-1), of GaN under Si₃N₄", "note": "At mid-gap HSE06 has the charge −1 when bare, and 0 with the passivant.", "HSE06": 4.67, "HISS": 4.72, "r²SCAN": 4.51}, {"member": "a dangling bond on N, backed by three Ga, at H164, 1.1 Å into the GaN from interface 2, the N face, (000-1), of GaN under Si₃N₄", "note": "At mid-gap HSE06 has the charge −1 when bare, and 0 with the passivant.", "HSE06": 4.7, "HISS": 4.75, "r²SCAN": 4.54}, {"member": "a dangling bond on N, backed by three Ga, at H174, 1.0 Å into the GaN from interface 2, the N face, (000-1), of GaN under Si₃N₄", "note": "At mid-gap HSE06 has the charge −1 when bare, and 0 with the passivant.", "HSE06": 4.51, "HISS": 4.58, "r²SCAN": 4.35}, {"member": "a dangling bond on N, backed by two Si and one Ga, at H152, 1.1 Å into the amorphous Si₃N₄ from interface 1, the Ga face, (0001), of GaN under Si₃N₄", "note": "At mid-gap HSE06 has the charge −1 when bare, and 0 with the passivant. At the valence edge the capped site is only metastable, as HSE06 puts it 2.83 eV over the bare defect and a separate proton. The energies given are the capped site's, and no form with the H as a proton beside the bare defect is counted.", "HSE06": 4.13, "HISS": 4.22, "r²SCAN": 3.99}, {"member": "a dangling bond on N, backed by two Si and one Ga, at H154, 1.2 Å into the amorphous Si₃N₄ from interface 1, the Ga face, (0001), of GaN under Si₃N₄", "note": "At mid-gap HSE06 has the charge −1 when bare, and 0 with the passivant. ", "HSE06": 3.88, "HISS": 3.93, "r²SCAN": 3.75}, {"member": "a dangling bond on N, backed by two Si and one Ga, at H156, 1.3 Å into the amorphous Si₃N₄ from interface 1, the Ga face, (0001), of GaN under Si₃N₄", "note": "At mid-gap HSE06 has the charge −1 when bare, and 0 with the passivant. ", "HSE06": 3.96, "HISS": 4.02, "r²SCAN": 3.81}, {"member": "a dangling bond on N, backed by two Si and one Ga, at H158, 1.4 Å into the amorphous Si₃N₄ from interface 1, the Ga face, (0001), of GaN under Si₃N₄", "note": "At mid-gap HSE06 has the charge −1 when bare, and 0 with the passivant. ", "HSE06": 3.8, "HISS": 3.81, "r²SCAN": 3.66}, {"member": "a dangling bond on N, backed by two Si, at H170, 3.3 Å into the amorphous Si₃N₄ from interface 1, the Ga face, (0001), of GaN under Si₃N₄", "note": "At mid-gap HSE06 has the charge −1 when bare, and 0 with the passivant. At the valence edge the capped site is only metastable, as HSE06 puts it 1.09 eV over the bare defect and a separate proton. The energies given are the capped site's, and no form with the H as a proton beside the bare defect is counted. Bare: In HSE06's charge −1 every held start rebonded, so that the defect left the site at which it was made, or spread into the glass. A level to a charge that stayed includes that rearrangement, which needn't be undone when the carrier returns. Bare: In charge −1 the atoms ended in different forms in HSE06 and r²SCAN, so part of their difference is one of structure.", "HSE06": 3.88, "HISS": 3.88, "r²SCAN": 4.6}, {"member": "a dangling bond on N, backed by two Si, at H172, 3.4 Å into the amorphous Si₃N₄ from interface 2, the N face, (000-1), of GaN under Si₃N₄", "note": "At the valence edge the capped site is only metastable, as HSE06 puts it 2.56 eV over the bare defect and a separate proton. The energies given are the capped site's, and no form with the H as a proton beside the bare defect is counted. Bare: In HSE06's charge +1 every held start rebonded, so that the defect left the site at which it was made, or spread into the glass. A level to a charge that stayed includes that rearrangement, which needn't be undone when the carrier returns. Bare: In HSE06's charge +1 the defect's rebonding has left Si221 short of a bond, about 4 Å away and 1.0 Å into the amorphous Si₃N₄ from interface 2, the N face, (000-1), of GaN under Si₃N₄. A carrier on such an atom counts as staying at the defect, but the place given and the model of the images don't follow it there. ", "HSE06": 4.42, "HISS": 4.51, "r²SCAN": 4.26}, {"member": "a dangling bond on N, backed by two Si, at H176, 2.5 Å into the amorphous Si₃N₄ from interface 2, the N face, (000-1), of GaN under Si₃N₄", "note": "At mid-gap HSE06 has the charge +1 when bare, and 0 with the passivant. At the valence edge the capped site is only metastable, as HSE06 puts it 3.53 eV over the bare defect and a separate proton. The energies given are the capped site's, and no form with the H as a proton beside the bare defect is counted.", "HSE06": 3.89, "HISS": 4.1, "r²SCAN": 4.1}, {"member": "a dangling bond on N, backed by two Si, at H178, 5.3 Å into the amorphous Si₃N₄ from interface 1, the Ga face, (0001), of GaN under Si₃N₄", "note": "At mid-gap HSE06 has the charge +1 when bare, and 0 with the passivant. At the valence edge the capped site is only metastable, as HSE06 puts it 3.09 eV over the bare defect and a separate proton. The energies given are the capped site's, and no form with the H as a proton beside the bare defect is counted.", "HSE06": 4.24, "HISS": 4.35, "r²SCAN": 4.36}, {"member": "a dangling bond on N, backed by two Si, at H180, 4.6 Å into the amorphous Si₃N₄ from interface 2, the N face, (000-1), of GaN under Si₃N₄", "note": "At mid-gap HSE06 has the charge −1 when bare, and 0 with the passivant. At the valence edge the capped site is only metastable, as HSE06 puts it 1.88 eV over the bare defect and a separate proton. The energies given are the capped site's, and no form with the H as a proton beside the bare defect is counted. Bare: In HSE06's charge +1 every held start rebonded, so that the defect left the site at which it was made, or spread into the glass. A level to a charge that stayed includes that rearrangement, which needn't be undone when the carrier returns.", "HSE06": 4.47, "HISS": 4.51, "r²SCAN": 4.28}, {"member": "a dangling bond on N, backed by two Si, at H182, 5.4 Å into the amorphous Si₃N₄ from interface 1, the Ga face, (0001), of GaN under Si₃N₄", "note": "At the valence edge the capped site is only metastable, as HSE06 puts it 2.57 eV over the bare defect and a separate proton. The energies given are the capped site's, and no form with the H as a proton beside the bare defect is counted.", "HSE06": 4.76, "HISS": 4.9, "r²SCAN": 4.64}, {"member": "a dangling bond on N, backed by two Si, at H184, 1.8 Å into the amorphous Si₃N₄ from interface 2, the N face, (000-1), of GaN under Si₃N₄", "note": "At mid-gap HSE06 has the charge −1 when bare, and 0 with the passivant. At the valence edge the capped site is only metastable, as HSE06 puts it 1.06 eV over the bare defect and a separate proton. The energies given are the capped site's, and no form with the H as a proton beside the bare defect is counted.", "HSE06": 4.57, "HISS": 4.61, "r²SCAN": 4.41}, {"member": "a dangling bond on N, backed by two Si, at H186, 2.7 Å into the amorphous Si₃N₄ from interface 1, the Ga face, (0001), of GaN under Si₃N₄", "note": "At mid-gap HSE06 has the charge −1 when bare, and 0 with the passivant. ", "HSE06": 4.44, "HISS": 4.57, "r²SCAN": 4.27}, {"member": "a dangling bond on Si, backed by three N, at H166, 5.1 Å into the amorphous Si₃N₄ from interface 2, the N face, (000-1), of GaN under Si₃N₄", "note": "At the valence edge the capped site is only metastable, as HSE06 puts it 3.41 eV over the bare defect and a separate proton. The energies given are the capped site's, and no form with the H as a proton beside the bare defect is counted.", "HSE06": 4.0, "HISS": 4.1, "r²SCAN": 4.02}, {"member": "a dangling bond on Si, backed by three N, at H168, 1.0 Å into the amorphous Si₃N₄ from interface 2, the N face, (000-1), of GaN under Si₃N₄", "note": "At mid-gap HSE06 has the charge +1 when bare, and 0 with the passivant. At the valence edge and mid-gap the capped site is only metastable, as HSE06 puts it 4.92 and 1.71 eV over the bare defect and a separate proton. The energies given are the capped site's, and no form with the H as a proton beside the bare defect is counted.", "HSE06": 2.49, "HISS": 2.7, "r²SCAN": 2.78}], "agreement": {"margin": 0.05, "all methods": {"on_each_member's_sign": {"agree": 21, "disagree": 0}, "on_each_pair's_order": {"agree": 171, "disagree": 19, "too_close_to_tell": 20}}, "HISS against HSE06": {"on_each_member's_sign": {"agree": 21, "disagree": 0}, "on_each_pair's_order": {"agree": 191, "disagree": 1, "too_close_to_tell": 18}, "mean_difference": 0.0852, "mean_absolute_difference_as_percent_of_the_mean_size": 2.1, "mean_absolute_difference_in_changes_between_members_as_percent_of_their_mean_size": 8.2}, "r²SCAN against HSE06": {"on_each_member's_sign": {"agree": 21, "disagree": 0}, "on_each_pair's_order": {"agree": 177, "disagree": 18, "too_close_to_tell": 15}, "mean_difference": -0.0081, "mean_absolute_difference_as_percent_of_the_mean_size": 4.9, "mean_absolute_difference_in_changes_between_members_as_percent_of_their_mean_size": 30.1}}}, {"quantity": "the energy that passivation takes up, in eV, with atoms exchanged with their elements and the Fermi level at mid-gap in GaN", "methods_and_checks": ["Plane-wave PAW DFT, with waves that fade out about a cutoff of 510 eV and end at 561, the one k-point (¼, ¼, ¼) and 0.01 eV of Gaussian smearing. The meta-GGA r²SCAN and the screened hybrid HSE06 each relaxed all the atoms, at a fixed lattice. The learned potential PET-MAD proposed the forms. Each defect is in its lowest held charge, and a group such as OH is whole unless a note says otherwise. A layer's band edges are calculated apart, in the same functional on a k-mesh, and lined up by the potential at its inner atoms. They are the bulk material's, and lack a thin layer's confinement, though a monolayer's are those of the lone sheet. A crystal's have r²SCAN's shift from spin–orbit coupling, which nothing else has, and a glass's lie in the tails of its bands. Against 10 measured activation energies of H₂'s reaction with dangling bonds and of the H's loss, with zero-point terms, HSE06 was 0.35 eV off on average (16% of their size). That missed our marks, but beat predicting no change between like cases. The others' mean misses were: HISS 0.36 eV (17%), r²SCAN 0.39 eV (18%). At the Si and Ge of a channel, its barriers counted from H₂ in the gas were on average 0.33 eV too low (21%), and its energies to free an H atom 0.48 eV too high (18%). Some of the measured barriers count from H₂ dissolved in the oxide, which could move that first error by 0.1 eV (6%) either way. Those are all in Si, SiGe, SiC or SiO₂, and no other material's, passivant's or step's energy was checked. r²SCAN's anharmonic X–H stretches were on average 2.6% from 12 measured ones, some of them on free surfaces. That failed our check, as it did no better between like cases than predicting no change. Against 10 measured levels of dangling bonds at Si and SiC under SiO₂, HSE06 was 0.58 eV off on average (28% of the gap). That failed our check, as it did no better between like cases than predicting no change. On Si its +1/0 levels were on average 0.31 eV too low (28%), and its 0/−1 levels 0.13 eV too high (12%). On SiC those of a C adatom over a second-layer C, which may not be the measured centre, were 2.01 eV too high (62%). On the hollow site, which was tried afterwards, its +1/0 level was 0.43 eV too low (13%), and its 0/−1 level 0.92 eV too high (28%). Against 46 measured levels of main-group defects in bulk crystals, placed in the middle of such stacks' channels, HSE06 gave a value for 43, and was 0.13 eV off on average (7% of the gap). That missed our marks, but beat predicting no change between like cases. Against 24 measured levels of transition metals placed likewise, HSE06 was 0.18 eV off on average (13% of the gap). That passed our check. Against 9 measured levels in insulators, which are less surely assigned, HSE06 gave a value for 7, and was 0.54 eV off on average (8% of the insulator's calculated gap), mostly too low. That missed our marks, but beat predicting no change between like cases. Against 36 measured valence offsets at insulators, HSE06 was 0.73 eV off on average (36% of their size), mostly too low. That missed our marks, but beat predicting no change between like cases. HSE06's isotropic hyperfine couplings were a median of 22% from 9 measured ones. That missed our marks, but beat predicting no change between like cases. For Si₃N₄ on the polar faces of GaN, the HSE06 barrier for holes from amorphous Si₃N₄ into GaN, at its (0001) face, is 0.10 eV (23%) over the median of 4 laboratories' measurements, which span 1.6 eV. For Si₃N₄ on the polar faces of GaN, the HSE06 barrier for holes from GaN into amorphous Si₃N₄, at its (000-1) face, is 0.51 eV (11% of the latter layer's calculated gap) under the median of 2 laboratories' measurements. At the nitride's K centre (a dangling bond on Si with three N behind it), HSE06 had the neutral's spin on that Si, as measured, at 6 of 6 sites, and the measured negative U at 2 of 6 sites (with no value at 1). The mean of its two levels was 1.22 eV too low (27% of the gap). This is no independent check. "], "members": [{"member": "a dangling bond on Ga, backed by three N, at H159, 0.6 Å into the GaN from interface 1, the Ga face, (0001), of GaN under Si₃N₄", "note": "At mid-gap HSE06 has the charge +1 when bare, and 0 with the passivant. In HSE06's charge −1 the passivant has left the defect's own atoms, and bonds to Si194. In HSE06's charge −2 the passivant has left the defect's own atoms, and bonds to Si194. At the valence edge the capped site is only metastable, as HSE06 puts it 2.95 eV over the bare defect and a separate proton. The energies given are the capped site's, and no form with the H as a proton beside the bare defect is counted. With the passivant: In HSE06's charge −1 and −2 every held start rebonded, so that the defect left the site at which it was made, or spread into the glass. A level to a charge that stayed includes that rearrangement, which needn't be undone when the carrier returns. With the passivant: In HSE06's charge −1 and −2 one of the stack's own H atoms has left its bond (N185–H186), which makes another defect. Its energy and levels include that reaction.", "HSE06": -0.11, "HISS": -0.23, "r²SCAN": -0.33}, {"member": "a dangling bond on Ga, backed by three N, at H160, 0.6 Å into the GaN from interface 1, the Ga face, (0001), of GaN under Si₃N₄", "note": "At mid-gap HSE06 has the charge +1 when bare, and 0 with the passivant. At the valence edge the capped site is only metastable, as HSE06 puts it 2.88 eV over the bare defect and a separate proton. The energies given are the capped site's, and no form with the H as a proton beside the bare defect is counted. Bare: In HSE06's charge −1 every held start rebonded, so that the defect left the site at which it was made, or spread into the glass. A level to a charge that stayed includes that rearrangement, which needn't be undone when the carrier returns.", "HSE06": -0.17, "HISS": -0.22, "r²SCAN": -0.42}, {"member": "a dangling bond on N, backed by three Ga, at H161, 1.0 Å into the GaN from interface 2, the N face, (000-1), of GaN under Si₃N₄", "note": "At mid-gap HSE06 has the charge −1 when bare, and 0 with the passivant. At the valence edge the capped site is only metastable, as HSE06 puts it 1.34 eV over the bare defect and a separate proton. The energies given are the capped site's, and no form with the H as a proton beside the bare defect is counted. Bare: In HSE06's charge +1 and −1 every held start rebonded, so that the defect left the site at which it was made, or spread into the glass. A level to a charge that stayed includes that rearrangement, which needn't be undone when the carrier returns. Bare: In r²SCAN charge 0 lies 0.51 eV lower, by its relaxation alone, once the defect has moved to a site nearby, which isn't counted here. Bare: In HSE06's charge +1 the defect's rebonding has left Si222 short of a bond, about 4 Å away and 3.0 Å into the amorphous Si₃N₄ from interface 2, the N face, (000-1), of GaN under Si₃N₄. A carrier on such an atom counts as staying at the defect, but the place given and the model of the images don't follow it there. Bare: In HSE06's charge +1 the stack's own anions have bonded to each other (N173–N237), which takes two holes. A level that makes such a bond may be the stack's own, and the search reaches it beside only some defects.", "HSE06": -1.24, "HISS": -1.38, "r²SCAN": -1.02}, {"member": "a dangling bond on N, backed by three Ga, at H162, 1.0 Å into the GaN from interface 2, the N face, (000-1), of GaN under Si₃N₄", "note": "At mid-gap HSE06 has the charge −1 when bare, and 0 with the passivant.", "HSE06": -2.31, "HISS": -2.36, "r²SCAN": -2.09}, {"member": "a dangling bond on N, backed by three Ga, at H163, 1.1 Å into the GaN from interface 2, the N face, (000-1), of GaN under Si₃N₄", "note": "At mid-gap HSE06 has the charge −1 when bare, and 0 with the passivant.", "HSE06": -2.4, "HISS": -2.46, "r²SCAN": -2.18}, {"member": "a dangling bond on N, backed by three Ga, at H164, 1.1 Å into the GaN from interface 2, the N face, (000-1), of GaN under Si₃N₄", "note": "At mid-gap HSE06 has the charge −1 when bare, and 0 with the passivant.", "HSE06": -2.43, "HISS": -2.48, "r²SCAN": -2.21}, {"member": "a dangling bond on N, backed by three Ga, at H174, 1.0 Å into the GaN from interface 2, the N face, (000-1), of GaN under Si₃N₄", "note": "At mid-gap HSE06 has the charge −1 when bare, and 0 with the passivant.", "HSE06": -2.25, "HISS": -2.32, "r²SCAN": -2.02}, {"member": "a dangling bond on N, backed by two Si and one Ga, at H152, 1.1 Å into the amorphous Si₃N₄ from interface 1, the Ga face, (0001), of GaN under Si₃N₄", "note": "At mid-gap HSE06 has the charge −1 when bare, and 0 with the passivant. At the valence edge the capped site is only metastable, as HSE06 puts it 2.83 eV over the bare defect and a separate proton. The energies given are the capped site's, and no form with the H as a proton beside the bare defect is counted.", "HSE06": -1.87, "HISS": -1.96, "r²SCAN": -1.66}, {"member": "a dangling bond on N, backed by two Si and one Ga, at H154, 1.2 Å into the amorphous Si₃N₄ from interface 1, the Ga face, (0001), of GaN under Si₃N₄", "note": "At mid-gap HSE06 has the charge −1 when bare, and 0 with the passivant. ", "HSE06": -1.61, "HISS": -1.67, "r²SCAN": -1.42}, {"member": "a dangling bond on N, backed by two Si and one Ga, at H156, 1.3 Å into the amorphous Si₃N₄ from interface 1, the Ga face, (0001), of GaN under Si₃N₄", "note": "At mid-gap HSE06 has the charge −1 when bare, and 0 with the passivant. ", "HSE06": -1.69, "HISS": -1.75, "r²SCAN": -1.47}, {"member": "a dangling bond on N, backed by two Si and one Ga, at H158, 1.4 Å into the amorphous Si₃N₄ from interface 1, the Ga face, (0001), of GaN under Si₃N₄", "note": "At mid-gap HSE06 has the charge −1 when bare, and 0 with the passivant. ", "HSE06": -1.54, "HISS": -1.55, "r²SCAN": -1.33}, {"member": "a dangling bond on N, backed by two Si, at H170, 3.3 Å into the amorphous Si₃N₄ from interface 1, the Ga face, (0001), of GaN under Si₃N₄", "note": "At mid-gap HSE06 has the charge −1 when bare, and 0 with the passivant. At the valence edge the capped site is only metastable, as HSE06 puts it 1.09 eV over the bare defect and a separate proton. The energies given are the capped site's, and no form with the H as a proton beside the bare defect is counted. Bare: In HSE06's charge −1 every held start rebonded, so that the defect left the site at which it was made, or spread into the glass. A level to a charge that stayed includes that rearrangement, which needn't be undone when the carrier returns. Bare: In charge −1 the atoms ended in different forms in HSE06 and r²SCAN, so part of their difference is one of structure.", "HSE06": -1.61, "HISS": -1.62, "r²SCAN": -2.26}, {"member": "a dangling bond on N, backed by two Si, at H172, 3.4 Å into the amorphous Si₃N₄ from interface 2, the N face, (000-1), of GaN under Si₃N₄", "note": "At the valence edge the capped site is only metastable, as HSE06 puts it 2.56 eV over the bare defect and a separate proton. The energies given are the capped site's, and no form with the H as a proton beside the bare defect is counted. Bare: In HSE06's charge +1 every held start rebonded, so that the defect left the site at which it was made, or spread into the glass. A level to a charge that stayed includes that rearrangement, which needn't be undone when the carrier returns. Bare: In HSE06's charge +1 the defect's rebonding has left Si221 short of a bond, about 4 Å away and 1.0 Å into the amorphous Si₃N₄ from interface 2, the N face, (000-1), of GaN under Si₃N₄. A carrier on such an atom counts as staying at the defect, but the place given and the model of the images don't follow it there. ", "HSE06": -2.15, "HISS": -2.25, "r²SCAN": -1.93}, {"member": "a dangling bond on N, backed by two Si, at H176, 2.5 Å into the amorphous Si₃N₄ from interface 2, the N face, (000-1), of GaN under Si₃N₄", "note": "At mid-gap HSE06 has the charge +1 when bare, and 0 with the passivant. At the valence edge the capped site is only metastable, as HSE06 puts it 3.53 eV over the bare defect and a separate proton. The energies given are the capped site's, and no form with the H as a proton beside the bare defect is counted.", "HSE06": -1.62, "HISS": -1.83, "r²SCAN": -1.77}, {"member": "a dangling bond on N, backed by two Si, at H178, 5.3 Å into the amorphous Si₃N₄ from interface 1, the Ga face, (0001), of GaN under Si₃N₄", "note": "At mid-gap HSE06 has the charge +1 when bare, and 0 with the passivant. At the valence edge the capped site is only metastable, as HSE06 puts it 3.09 eV over the bare defect and a separate proton. The energies given are the capped site's, and no form with the H as a proton beside the bare defect is counted.", "HSE06": -1.98, "HISS": -2.09, "r²SCAN": -2.02}, {"member": "a dangling bond on N, backed by two Si, at H180, 4.6 Å into the amorphous Si₃N₄ from interface 2, the N face, (000-1), of GaN under Si₃N₄", "note": "At mid-gap HSE06 has the charge −1 when bare, and 0 with the passivant. At the valence edge the capped site is only metastable, as HSE06 puts it 1.88 eV over the bare defect and a separate proton. The energies given are the capped site's, and no form with the H as a proton beside the bare defect is counted. Bare: In HSE06's charge +1 every held start rebonded, so that the defect left the site at which it was made, or spread into the glass. A level to a charge that stayed includes that rearrangement, which needn't be undone when the carrier returns.", "HSE06": -2.2, "HISS": -2.25, "r²SCAN": -1.95}, {"member": "a dangling bond on N, backed by two Si, at H182, 5.4 Å into the amorphous Si₃N₄ from interface 1, the Ga face, (0001), of GaN under Si₃N₄", "note": "At the valence edge the capped site is only metastable, as HSE06 puts it 2.57 eV over the bare defect and a separate proton. The energies given are the capped site's, and no form with the H as a proton beside the bare defect is counted.", "HSE06": -2.5, "HISS": -2.64, "r²SCAN": -2.3}, {"member": "a dangling bond on N, backed by two Si, at H184, 1.8 Å into the amorphous Si₃N₄ from interface 2, the N face, (000-1), of GaN under Si₃N₄", "note": "At mid-gap HSE06 has the charge −1 when bare, and 0 with the passivant. At the valence edge the capped site is only metastable, as HSE06 puts it 1.06 eV over the bare defect and a separate proton. The energies given are the capped site's, and no form with the H as a proton beside the bare defect is counted.", "HSE06": -2.3, "HISS": -2.35, "r²SCAN": -2.08}, {"member": "a dangling bond on N, backed by two Si, at H186, 2.7 Å into the amorphous Si₃N₄ from interface 1, the Ga face, (0001), of GaN under Si₃N₄", "note": "At mid-gap HSE06 has the charge −1 when bare, and 0 with the passivant. ", "HSE06": -2.17, "HISS": -2.31, "r²SCAN": -1.94}, {"member": "a dangling bond on Si, backed by three N, at H166, 5.1 Å into the amorphous Si₃N₄ from interface 2, the N face, (000-1), of GaN under Si₃N₄", "note": "At the valence edge the capped site is only metastable, as HSE06 puts it 3.41 eV over the bare defect and a separate proton. The energies given are the capped site's, and no form with the H as a proton beside the bare defect is counted.", "HSE06": -1.73, "HISS": -1.83, "r²SCAN": -1.69}, {"member": "a dangling bond on Si, backed by three N, at H168, 1.0 Å into the amorphous Si₃N₄ from interface 2, the N face, (000-1), of GaN under Si₃N₄", "note": "At mid-gap HSE06 has the charge +1 when bare, and 0 with the passivant. At the valence edge and mid-gap the capped site is only metastable, as HSE06 puts it 4.92 and 1.71 eV over the bare defect and a separate proton. The energies given are the capped site's, and no form with the H as a proton beside the bare defect is counted.", "HSE06": -0.23, "HISS": -0.44, "r²SCAN": -0.45}], "agreement": {"margin": 0.05, "all methods": {"on_each_member's_sign": {"agree": 21, "disagree": 0}, "on_each_pair's_order": {"agree": 171, "disagree": 18, "too_close_to_tell": 21}}, "HISS against HSE06": {"on_each_member's_sign": {"agree": 21, "disagree": 0}, "on_each_pair's_order": {"agree": 192, "disagree": 1, "too_close_to_tell": 17}, "mean_difference": -0.0895, "mean_absolute_difference_as_percent_of_the_mean_size": 5.2, "mean_absolute_difference_in_changes_between_members_as_percent_of_their_mean_size": 7.9}, "r²SCAN against HSE06": {"on_each_member's_sign": {"agree": 21, "disagree": 0}, "on_each_pair's_order": {"agree": 176, "disagree": 17, "too_close_to_tell": 17}, "mean_difference": 0.0748, "mean_absolute_difference_as_percent_of_the_mean_size": 12.8, "mean_absolute_difference_in_changes_between_members_as_percent_of_their_mean_size": 29.7}}}]}